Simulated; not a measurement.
{"formula": "LaMnNiSi2", "space_group": "I-4m2", "property": "orbital make-up of the electronic states", "method": {"name": "r²SCAN, with Löwdin's projections of the states", "program": "our DFT code", "known_error": "In our tests on 61 crystals, our DFT code and VASP agreed within 0.05 eV on a centre and 1 point on a share nine times in ten, but another choice of orbitals often changes a share by 10 to 60% of itself, and typically moves a centre by 0.1 eV, or by 0.3 for an early metal's d and 0.7 for a metal's p."}, "notes": ["Our DFT code projects the states on free atoms' orbitals, made orthogonal by Löwdin's method, and our own script averages over energy, so counts and shares are approximate.", "A shell's centre is the mean energy of the middle 80% of its filled states, over all its element's atoms, and its marks are the means around their 10% and 90% points. Its count includes its share of the bonds, so a formally empty shell has one too.", "Energies are from the Fermi level, and states are counted down to −12 eV, or −17 for La 5d and Si 3p. A shell may have gaps between its marks, so its centre is a mean and needn't be a level. Weight in a distant band can pull a mark far out, and the centre too.", "Densities of states are of both spins, and are converged to about 5%, except beside narrow peaks and in dips. Those at the Fermi level are averaged over about 0.1 eV, so beside a steep edge they take in its tail.", "The rest of the states lies in shells that aren't named, such as most elements' outer s, or in no orbital, as between the atoms. Most metals' empty p shells aren't projected on, so their neighbours' counts and shares take in part of that weight.", "The d shell of La is wide enough to take in part of the neighbours' states, so its weight in the filled states and at the Fermi level can be too high.", "The f shell of La is empty in the free atom, so its count is mixed in from other states, and its weight in the filled states and at the Fermi level depends much on the projection.", "The remaining notes are on the crystal's structure and ground state.", "r²SCAN can give a metal moments that are too large, or that the real one lacks, and can choose the wrong order."], "structure": {"cell": {"a": 4.142, "c": 10.095}, "sites": [["La", "2a", 0, 0, 0], ["Mn", "2c", 0, 0.5, 0.25], ["Ni", "2d", 0, 0.5, 0.75], ["Si", "4e", 0, 0, 0.3759]], "relaxed_in": "r²SCAN", "starting_structure": "a calculated one from the Open Quantum Materials Database"}, "values": {"filled_shells": {"La 5d": {"electrons_per_atom": 2.4, "centre_eV": -2.77, "lower_mark_eV": -8.0, "upper_mark_eV": -0.5}, "La 4f": {"electrons_per_atom": 0.2, "centre_eV": -2.02, "lower_mark_eV": -5.3, "upper_mark_eV": -0.3}, "Mn 3d": {"electrons_per_atom": 5.6, "centre_eV": -3.07, "lower_mark_eV": -4.5, "upper_mark_eV": -1.1}, "Ni 3d": {"electrons_per_atom": 8.9, "centre_eV": -1.99, "lower_mark_eV": -3.2, "upper_mark_eV": -0.9}, "Si 3p": {"electrons_per_atom": 3.1, "centre_eV": -3.11, "lower_mark_eV": -6.4, "upper_mark_eV": -0.9}}, "states_at_the_fermi_level_per_eV_per_atom": 0.37, "mean_states_per_eV_per_atom_in_ranges_from_the_fermi_level": {"−1.5 to 0 eV": 0.78, "−0.3 to 0 eV": 0.36, "0 to 0.3 eV": 0.43, "0 to 1.5 eV": 0.53}, "shares_at_the_fermi_level_percent": {"Ni 3d": 25, "Si 3p": 23, "Mn 3d": 20, "La 5d": 18, "La 4f": 3, "the rest": 10}, "states_at_the_fermi_level_per_eV_per_atom_of_its_element": {"La 5d": 0.33, "La 4f": 0.064, "Mn 3d": 0.37, "Ni 3d": 0.47, "Si 3p": 0.21}}, "ground_state": {"method": "r²SCAN", "program": "our DFT code", "energy_above_hull_meV_per_atom": 12, "magnetic_order": "ferromagnetic"}, "notes_on_the_results": {"notes": ["Within 1.5 eV of the Fermi level the density of states, per eV and atom and averaged over about 0.1 eV, is highest (1.32) at the lower end of that range. Within 1.5 eV of the Fermi level it is lowest (0.36) at −0.05 eV."]}, "run_times": {"this_property": ["Our DFT code, r²SCAN single point with density of states (5 atoms, 9×9×9 k-mesh, 17×17×17 k-mesh for the density of states, spin-polarised): 34 s on 16 vCPUs (AMD EPYC)."]}}